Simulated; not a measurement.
{"formula": "Cu15Nb2V3S20", "space_group": "P-42m", "property": "refractive index and optical absorption", "method": {"name": "r²SCAN by independent particles, moved to HSE06's gap, without excitons, local fields, phonons or spin–orbit coupling", "program": "dft", "known_error": "In our tests on 54 crystals with direct gaps over 1.2 eV, it missed the refractive index measured below the gap by 3% on average, while Abbe numbers were about a quarter too high, and absorption near the edge was often only half the measured."}, "notes": ["The onsets share the error of HSE06's gap. In our tests on nine compounds of Cu with an early transition metal, HSE06 was usually too wide, by 0.3 eV on average, and in two such oxides of Ag it was within 0.25.", "The remaining notes are on the crystal's structure and ground state.", "r²SCAN puts Cu's and Ag's filled d levels too high, so such a compound's gap is typically 0.6 to 1.1 eV too narrow, and can close."], "values": {"refractive_index_at_long_wavelengths": 2.61, "electronic_permittivity": 6.8, "refractive_index_at_589_nm": 2.91, "refractive_index_at_589_nm_by_polarisation": {"across c": 2.91, "along c": 2.9}, "birefringence_at_long_wavelengths": 0.003, "birefringence_at_589_nm": 0.008, "abbe_number": null, "onset_of_direct_absorption_at_1_per_μm_eV": 2.57, "onset_above_band_gap_eV": 0.51, "onset_of_direct_absorption_at_10_per_μm_eV": 2.75, "direct_absorption_at_589_nm_per_μm": 0, "efficiency_of_an_ideal_solar_cell_0.5_μm_thick_by_direct_absorption_percent": 9.0}, "structure": {"cell": {"a": 5.422, "c": 27.085}, "sites": [["Cu", "1a", 0, 0, 0], ["Cu", "2f", 0.5, 0, 0.5], ["Cu", "2g", 0, 0, 0.2034], ["Cu", "2g", 0, 0, 0.4011], ["Cu", "4m", 0, 0.5, 0.1015], ["Cu", "4m", 0, 0.5, 0.302], ["Nb", "2g", 0, 0, 0.1016], ["V", "1c", 0, 0, 0.5], ["V", "2g", 0, 0, 0.3021], ["S", "4n", 0.2351, 0.2351, 0.2553], ["S", "4n", 0.2353, 0.2353, 0.4533], ["S", "4n", 0.2353, 0.2353, 0.6512], ["S", "4n", 0.245, 0.245, 0.0519], ["S", "4n", 0.2454, 0.2454, 0.8489]], "relaxed_in": "r²SCAN", "starting_structure": "a calculated one from the Materials Project"}, "ground_state": {"method": "r²SCAN", "program": "dft", "energy_above_hull_meV_per_atom": 1, "magnetic_order": "none"}, "notes_on_the_results": {"notes": ["Every transition is moved up by 0.87 eV, which makes the least direct gap 2.32 eV, as in HSE06. The band gap in HSE06 is 2.06 eV, and without phonons nothing is absorbed between the two. The calculated cell is nearly 5 copies of a smaller one, whose bands it folds together, so the least direct gap here may be an indirect gap of that smaller cell.", "The transition across r²SCAN's least direct gap, at A in this cell's folded zone, is forbidden or nearly so: its Kane energy 2|p|²/m is under 0.01 eV. The first transition at that point whose mean Kane energy is 1 eV or more lies 0.84 eV higher.", "The polarisations' onsets lie close together: their spread, from where one reaches 1 per μm to where all do, is 0.03 eV.", "Up to 9 eV, the mean ε₂, smoothed by 0.1 eV, has peaks of 4.8 at 2.9 eV, 7.4 at 3.5 eV, 9.5 at 4.2 eV and 6.8 at 6.8 eV.", "The mean index rises by 0.4544 from 656 to 486 nm, for an Abbe number of 4.2, which doesn't count, since the crystal absorbs at or near those wavelengths.", "Sunlight (AM1.5G) offers 13.3 mA/cm² above the band gap of 2.06 eV, of which a film 500 nm thick on a mirror, with no reflection at its front, absorbs 5.6 by direct transitions. With only the radiative loss of a perfect absorber with that gap, a film's efficiency would be 9.0%."]}, "run_times": {"this_property": ["HSE06 single point with band energies (40 atoms, 16 k-points, bands at 3 k-points): 92 s on 32 vCPUs (Intel Xeon).", "r²SCAN single point with independent-particle optics (40 atoms, 25 k-points, 413 bands, k·p interpolation between the k-points): 4.3 min on 4 vCPUs (Intel Xeon).", "r²SCAN single point with independent-particle optics (40 atoms, 25 k-points, 1 k-point for the optics, 81 empty bands): 3.4 min on 4 vCPUs (Intel Xeon).", "Together these used 80 vCPU-minutes."]}}